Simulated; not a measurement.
{"reaction": "WHCl3 → WCl2 + HCl", "what": "Reductive elimination of H–Cl from trichlorohydridotungsten, in the gas", "about": "Each species is calculated as one uncharged molecule in vacuum, in its lowest form found, whatever its form in a real solid, liquid or vapour. Molecules are chosen to fill series, and some have never been made.", "series": ["Reductive elimination of H–Cl from MHCl3, in the gas", "Reductive elimination of H–X from WHX3, in the gas"], "method": {"program": "The DFT code, in Gaussian basis sets, with all electrons and scalar relativity (X2C).", "structures": "Shapes, conformers and spins were searched with the learned potential OrbMol-v2. The lowest few of each spin were then relaxed in PBE0-D3(BJ), which also gave the harmonic vibrations. That used x2c-TZVPPall on C and H, and the energies' basis on other atoms.", "energies": "Single points on those structures, each with a search for lower electronic states, in x2c-TZVPPall (quadruple zeta from K on) with added diffuse functions, and with no counterpoise correction. Open shells are unrestricted, and so is a singlet where that lowers it. Each species has the spin that is lowest in ωB97M-V, which is the main method. ωB97M(2) is a double hybrid. Its second-order term can fail badly for a partly filled d shell, above all in the first row.", "CCSD(T)": "On restricted Hartree–Fock orbitals, in x2c-TZVPPall, plus MP2's change on going to x2c-QZVPPall with added diffuse functions. Hf to Hg instead have cc-pwCVTZ-PP and cc-pwCVQZ-PP, with core potentials. The valence is correlated, with any shells just under it, and the rest is frozen. It isn't extrapolated to a complete basis.", "thermal_terms": "An ideal gas at 1 bar, of rigid rotors with PBE0-D3(BJ)'s unscaled harmonic vibrations. The entropy of modes under about 100 cm⁻¹ is damped by Grimme's formula. Only one conformer counts, so entropies and free energies of floppy molecules are rough. All the methods share these terms, and the spin–orbit shift.", "charges_and_bond_orders": "Intrinsic charges and spin populations come from the DFT code's own form of intrinsic atomic orbitals, and bond orders are Wiberg–Mayer indices in similar orbitals.", "spin_orbit_coupling": "Its shift is that of self-consistent two-component PBE0, in a triple-zeta basis with spin–orbit core potentials on heavy atoms. A light degenerate radical has its first-order lowering instead, and a free F, Cl or Br atom has its hydride's shift plus that lowering (an atom's from the DFT code's built-in PBE atom)."}, "check_against_measurements": "This reaction counts as unchecked, as the check had too few cases like it. On 16 measured enthalpies of reductive elimination (of H2, CH4, SiH4 or a halogen, mostly from groups 13 and 14), ωB97M-V is off by a mean of 11 kJ/mol (3.7%), and passes the marks that were set beforehand.", "check_of_the_search": "Of 139 random reactions that were searched again, with 2.5 times the effort and other random starts, 0 of 263 species and 2 of 32 saddles came out over 4 kJ/mol lower. The largest fall in a barrier was 41 kJ/mol (13%). The reaction enthalpies moved by a mean of 0.1 kJ/mol (0.04%). That leaves out 1 whose repeat hadn't ended.", "doubts": ["Some of these results are doubtful; see the notes after them."], "products_less_reactants": {"enthalpy_at_298_K_kJ_per_mol": {"ωB97M-V": 272.9, "PBE0-D3(BJ)": 271.5, "r²SCAN-D4": 288.7, "ωB97M(2)": 276.8, "CCSD(T)": 268.6}, "agreement": "The 5 values agree on its sign. They span 20 kJ/mol, or 7% of ωB97M-V's.", "its_parts_kJ_per_mol": {"ωB97M-V electronic energy": 276.6, "spin–orbit shift": -3.0, "PBE0-D3(BJ) zero-point energy": -3.3, "heating to 298 K": 2.5}, "PBE0-D3(BJ)_entropy_at_298_K_J_per_mol_K": 145, "ωB97M-V_Gibbs_energy_at_1_bar_kJ_per_mol": {"298 K": 230, "500 K": 200, "700 K": 171}, "D3(BJ)_dispersion's_part_of_PBE0's_value_kJ_per_mol": 8.5}, "barrier": {"path": "One step, in the reactant's spin, in which a hydrogen moves from the centre to the ligand, which leaves. No other mechanism was searched, and one may be faster. No saddle in the product's spin was searched, nor the crossing to it, so the real rate may be higher or lower by powers of ten.", "search": "It's the lowest found in 16 tries with the learned potential OrbMol-v2, refined in PBE0-D3(BJ). It was followed downhill to both sides in PBE0-D3(BJ) too.", "check_against_measurements": "This reaction counts as unchecked, as the check had too few cases like it. A check on 9 measured activation energies (of β-hydride elimination from alkyls of B, Al and Ga, and of the decay of SiH4, Si2H6 and GeH4) missed its marks, as only 5 gave a saddle in PBE0. With ωB97M-V added for such saddles, 9 of the same cases give one, and ωB97M-V is off by a mean of 10 kJ/mol (6.3%), and most on Si2H6, whose saddle lies under its products. Its changes between like molecules are 83% off, and too few are clear for a verdict.", "notes": ["The saddle is a triplet, and leads to products of that spin or to their complex. Reaching the quintet product needs a change of spin, and a saddle in that spin may lie lower."], "from_the_separate_reactants_to_the_saddle_without_tunnelling": {"enthalpy_at_298_K_kJ_per_mol": {"ωB97M-V": 294.6, "PBE0-D3(BJ)": 306.7, "r²SCAN-D4": 310.8, "ωB97M(2)": 301.2, "CCSD(T)": 299.5}, "agreement": "The 5 values agree on its sign. They span 16 kJ/mol, or 5% of ωB97M-V's.", "its_parts_kJ_per_mol": {"ωB97M-V electronic energy": 301.5, "spin–orbit shift": -5.5, "PBE0-D3(BJ) zero-point energy": -2.1, "heating to 298 K": 0.7}, "PBE0-D3(BJ)_entropy_at_298_K_J_per_mol_K": 23, "ωB97M-V_Gibbs_energy_at_1_bar_kJ_per_mol": {"298 K": 288, "500 K": 284, "700 K": 280}, "D3(BJ)_dispersion's_part_of_PBE0's_value_kJ_per_mol": 0.9}, "saddle_in_PBE0-D3(BJ)": {"imaginary_wavenumber_cm⁻¹": 450, "breaking": [{"bond": "W–H", "length_Å": 2.548, "order": 0.1}, {"bond": "W–Cl", "length_Å": 2.573, "order": 0.39}], "forming": [{"bond": "Cl–H", "length_Å": 1.31, "order": 0.83}], "moving_hydrogen's_intrinsic_charge_e": 0.24, "centre's_intrinsic_charge_e": 0.54, "atoms_Å": "W 0.000 0.000 0.000; H 0.754 -2.404 0.378; Cl 1.000 1.930 -0.438; Cl 0.099 -2.107 1.473; Cl -1.903 -0.927 -0.793"}}, "rates": {"method": "Transition-state theory for this one path, with no tunnelling or recrossing. It's capped where the step or its reverse would outrun the collisions of hard spheres 5 Å across. No saddle in the product's spin was searched, nor the crossing to it, so the real rate may be higher or lower by powers of ten. It's the forward rate alone, in the high-pressure limit, so a small molecule at a reactor's pressure can be far slower, and a surface far faster. The rates aren't checked against measurements, and an error of 10 kJ/mol changes one 8-fold at 300 °C. The methods share their entropies, whose error can be tenfold too, and isn't in the spread.", "200 °C": {"log10_of_the_rate_per_s": {"ωB97M-V": -18.4, "PBE0-D3(BJ)": -19.7, "r²SCAN-D4": -20.2, "ωB97M(2)": -19.1, "CCSD(T)": -18.9}, "spread_across_methods_in_powers_of_ten": 1.8, "in_ωB97M-V": {"set_by": "the saddle", "ΔH_kJ_per_mol": 294, "log10_of_the_prefactor_of_exp(−ΔH/RT)_per_s": 14.0}}, "300 °C": {"log10_of_the_rate_per_s": {"ωB97M-V": -12.7, "PBE0-D3(BJ)": -13.8, "r²SCAN-D4": -14.1, "ωB97M(2)": -13.3, "CCSD(T)": -13.1}, "spread_across_methods_in_powers_of_ten": 1.5, "in_ωB97M-V": {"set_by": "the saddle", "ΔH_kJ_per_mol": 293, "log10_of_the_prefactor_of_exp(−ΔH/RT)_per_s": 14.0}}, "400 °C": {"log10_of_the_rate_per_s": {"ωB97M-V": -8.6, "PBE0-D3(BJ)": -9.6, "r²SCAN-D4": -9.9, "ωB97M(2)": -9.2, "CCSD(T)": -9.0}, "spread_across_methods_in_powers_of_ten": 1.3, "in_ωB97M-V": {"set_by": "the saddle", "ΔH_kJ_per_mol": 292, "log10_of_the_prefactor_of_exp(−ΔH/RT)_per_s": 14.0}}}, "species": [{"species": "WHCl3", "name": "trichlorohydridotungsten", "formula": "HCl3W", "spin": "triplet", "⟨S²⟩_in_ωB97M-V": 2.01, "spins_tried": ["singlet", "triplet"], "electronic_energies_of_other_low_spins_over_this_one_kJ_per_mol": {"broken-symmetry singlet (a mixture of spins, with ⟨S²⟩ = 1.00 in ωB97M-V)": {"ωB97M-V": 34.2, "PBE0-D3(BJ)": 34.6, "r²SCAN-D4": 33.6, "ωB97M(2)": 32.5}}, "starts_relaxed": {"by the learned potential": 34, "by DFT, until clearly higher": 10}, "in_PBE0-D3(BJ)": {"bonds_to_the_centre": [{"ligand": "H", "count": 1, "distances_Å": {"W–H": 1.664}, "bond_order": 0.91, "relaxed_force_constant_N_per_m": 256, "ligand's_intrinsic_charge_e": -0.12}, {"ligand": "Cl", "count": 3, "distances_Å": {"W–Cl": 2.232}, "bond_order": 1.03, "relaxed_force_constant_N_per_m": 294, "ligand's_intrinsic_charge_e": -0.29}], "angles_degrees": {"Cl–W–Cl": [118], "Cl–W–H": [99]}, "centre's_charge_e": {"intrinsic": 0.99, "Bader": 1.83}, "centre's_intrinsic_spin_population": 1.88, "dipole_moment_D": 0.51, "highest_filled_level_eV": -6.6, "orbital_gap_eV": 3.74, "zero_point_energy_kJ_per_mol": 26.3, "entropy_at_298_K_J_per_mol_K": 361, "strongest_harmonic_infrared_bands_[cm⁻¹,km/mol]": [[380, 13], [404, 2], [425, 208], [2097, 37]], "atoms_Å": "W 0.000 0.000 0.000; H 0.895 -1.067 -0.910; Cl 1.204 1.850 -0.335; Cl 0.175 -0.998 1.989; Cl -1.951 -0.170 -1.071"}}, {"species": "WCl2", "name": "tungsten dichloride", "formula": "Cl2W", "spin": "quintet", "⟨S²⟩_in_ωB97M-V": 6.011, "spins_tried": ["singlet", "triplet", "quintet"], "electronic_energies_of_other_low_spins_over_this_one_kJ_per_mol": {"triplet": {"ωB97M-V": 7.3, "PBE0-D3(BJ)": 47.4, "r²SCAN-D4": 54.6, "ωB97M(2)": 9.5}, "broken-symmetry singlet (a mixture of spins, with ⟨S²⟩ = 1.00 in ωB97M-V)": {"ωB97M-V": 41.3, "PBE0-D3(BJ)": 70.6, "r²SCAN-D4": 48.7, "ωB97M(2)": 45.5}}, "starts_relaxed": {"by the learned potential": 30, "by DFT, until clearly higher": 9}, "in_PBE0-D3(BJ)": {"bonds_to_the_centre": [{"ligand": "Cl", "count": 2, "distances_Å": {"W–Cl": 2.256}, "bond_order": 0.96, "relaxed_force_constant_N_per_m": 265, "ligand's_intrinsic_charge_e": -0.38}], "angles_degrees": {"Cl–W–Cl": [142]}, "centre's_charge_e": {"intrinsic": 0.75, "Bader": 1.17}, "centre's_intrinsic_spin_population": 3.94, "dipole_moment_D": 1.43, "highest_filled_level_eV": -6.08, "orbital_gap_eV": 2.79, "zero_point_energy_kJ_per_mol": 5.1, "entropy_at_298_K_J_per_mol_K": 319, "strongest_harmonic_infrared_bands_[cm⁻¹,km/mol]": [[387, 7], [397, 102]], "atoms_Å": "W 0.000 0.000 0.000; Cl 2.238 0.226 0.173; Cl -1.769 0.714 -1.206"}}, {"species": "HCl", "name": "hydrogen chloride", "formula": "HCl", "smiles": "Cl", "spin": "singlet"}], "notes_on_the_results": {"doubts": ["In ωB97M-V the triplet of WCl2 is only 7 kJ/mol higher, which is too little to be sure of its spin.", "In ωB97M-V, the saddle is a mixture of spins (⟨S²⟩ is 2.21, against 2.00 for a pure triplet), and its energy isn't corrected for that."]}, "run_times": ["search over shapes, conformers and spins, with the learned potential OrbMol-v2, 3 runs (2 to 5 atoms): 9 to 23 s each on 4 vCPUs (AMD EPYC).", "PBE0-D3(BJ) relaxations and vibrations, in the DFT code, 3 runs (2 to 5 atoms): 4 to 2,628 s each on 4 vCPUs (AMD EPYC).", "single points in four functionals, with PBE0's charges and bond orders, in the DFT code, 7 runs (2 to 5 atoms): 8 to 365 s each on 4 vCPUs (AMD EPYC).", "PBE0 single points without and with spin–orbit coupling, in the DFT code, 4 runs (2 to 5 atoms): 3 to 127 s each on 4 vCPUs (AMD EPYC).", "CCSD(T) in a triple-zeta basis, and MP2 in a quadruple-zeta one, in the DFT code, 2 runs (5 atoms): 103 to 232 s each on 16 vCPUs (AMD EPYC).", "CCSD(T) in a triple-zeta basis, and MP2 in a quadruple-zeta one, in the DFT code (3 atoms): 39 s on 8 vCPUs (AMD EPYC).", "CCSD(T) in a triple-zeta basis, and MP2 in a quadruple-zeta one, in the DFT code (2 atoms): 3 s on 4 vCPUs (AMD EPYC).", "search for the saddle point, with the learned potential OrbMol-v2 (5 atoms): 62 s on 4 vCPUs (AMD EPYC).", "PBE0-D3(BJ) saddle search and vibrations, in the DFT code (5 atoms): 1,003 s on 4 vCPUs (AMD EPYC)."]}